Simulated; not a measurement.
{"formula": "YPdPt2", "space_group": "P4/mmm", "property": "Bader charges", "method": {"name": "r²SCAN, with Bader's analysis of the density", "program": "our DFT code", "known_error": "In our tests on over 100 crystals, our DFT code's and VASP's mean charges of an element differed by 0.01 e in the median, and by about 0.3 e at most, in perchlorates, where our DFT code's match a calculation with all the electrons."}, "notes": ["A Bader charge is not an oxidation state: in a salt it's usually smaller, and in an alloy it also counts how the atoms share the space.", "Our own script averages the atoms' charges, and gives any maximum of the density on a bond between two like atoms of a non-metal or metalloid to those atoms.", "Electrons between the atoms, as in an electride, count as an atom's unless the density has a maximum there.", "The values leave out spin–orbit coupling."], "structure": {"cell": {"a": 4.066, "c": 4.159}, "sites": [["Y", "1a", 0, 0, 0], ["Pd", "1c", 0.5, 0.5, 0], ["Pt", "2e", 0, 0.5, 0.5]], "relaxed_in": "r²SCAN", "starting_structure": "a calculated one from the Alexandria database"}, "values": {"mean_charges_e": {"Y": 1.78, "Pd": -0.34, "Pt": -0.72}, "mean_basin_volumes_Å3": {"Y": 12.5, "Pd": 16.9, "Pt": 19.7}}, "ground_state": {"method": "r²SCAN", "program": "our DFT code", "energy_above_hull_meV_per_atom": 0, "magnetic_order": "none"}, "run_times": {"this_property": ["Our DFT code, r²SCAN single point with Bader charges (4 atoms, 2,816 k-points): 18 s on 4 vCPUs (AMD EPYC)."]}}